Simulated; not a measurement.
{"formula": "IrSbTe", "space_group": "P2_13", "property": "orbital make-up of the electronic states", "method": {"name": "r²SCAN, with Löwdin's projections of the states", "program": "our DFT code", "known_error": "In our tests on 61 crystals, our DFT code and VASP agreed within 0.05 eV on a centre and 1 point on a share nine times in ten, but another choice of orbitals often changes a share by 10 to 60% of itself, and typically moves a centre by 0.1 eV, or by 0.3 for an early metal's d and 0.7 for a metal's p."}, "notes": ["Our DFT code projects the states on free atoms' orbitals, made orthogonal by Löwdin's method, and our own script averages over energy, so counts and shares are approximate.", "A shell's centre is the mean energy of the middle 80% of its filled states, over all its element's atoms, and its marks are the means around their 10% and 90% points. Its count includes its share of the bonds, so a formally empty shell has one too.", "Energies are from the valence-band top, and states are counted down to −12 eV, or −17 for Sb 5s, Sb 5p, Te 5s and Te 5p. A shell may have gaps between its marks, so its centre is a mean and needn't be a level. Weight in a distant band can pull a mark far out, and the centre too.", "The shares of the highest filled and the lowest empty state are means over any states that are degenerate with them. Those within 0.3 eV can differ, since a flatter band nearby can outweigh that state.", "The rest of the states lies in shells that aren't named, such as most elements' outer s, or in no orbital, as between the atoms. Most metals' empty p shells aren't projected on, so their neighbours' counts and shares take in part of that weight.", "These states are calculated without spin–orbit coupling, which would split Ir 5d, Sb 5p and Te 5p."], "caution": "The crystal's structure or ground state is in some doubt; see the notes after the results.", "structure": {"cell": {"a": 6.448}, "sites": [["Ir", "4a", 0.0021, 0.0021, 0.0021], ["Sb", "4a", 0.6268, 0.6268, 0.6268], ["Te", "4a", 0.375, 0.375, 0.375]], "relaxed_in": "r²SCAN", "starting_structure": "a calculated one from the Materials Project"}, "values": {"filled_shells": {"Ir 5d": {"electrons_per_atom": 8.1, "centre_eV": -2.52, "lower_mark_eV": -4.9, "upper_mark_eV": -1.0}, "Sb 5s": {"electrons_per_atom": 1.7, "centre_eV": -9.14, "lower_mark_eV": -11.4, "upper_mark_eV": -4.5}, "Sb 5p": {"electrons_per_atom": 3.2, "centre_eV": -3.18, "lower_mark_eV": -7.0, "upper_mark_eV": -0.7}, "Te 5s": {"electrons_per_atom": 1.8, "centre_eV": -11.78, "lower_mark_eV": -13.0, "upper_mark_eV": -6.6}, "Te 5p": {"electrons_per_atom": 4.1, "centre_eV": -3.63, "lower_mark_eV": -6.6, "upper_mark_eV": -0.7}}, "shares_within_0.3_eV_of_the_valence_band_top_percent": {"Te 5p": 39, "Sb 5p": 33, "Ir 5d": 18, "Sb 5s": 1, "Te 5s": 1, "the rest": 7}, "shares_within_0.3_eV_of_the_conduction_band_bottom_percent": {"Sb 5p": 35, "Ir 5d": 31, "Te 5p": 17, "Sb 5s": 6, "Te 5s": 4, "the rest": 7}, "shares_of_the_highest_filled_state_percent": {"Te 5p": 42, "Sb 5p": 38, "Ir 5d": 12, "Sb 5s": 1, "the rest": 7}, "shares_of_the_lowest_empty_state_percent": {"Sb 5p": 60, "Te 5p": 29, "Sb 5s": 1, "the rest": 10}}, "ground_state": {"method": "r²SCAN", "program": "our DFT code", "energy_above_hull_meV_per_atom": 0, "magnetic_order": "none"}, "notes_on_the_results": {"notes": ["The remaining notes are on the crystal's structure and ground state.", "Without spin–orbit coupling, a narrow gap in r²SCAN of a compound of Sb, Te, Hg or Tl can be too wide as well as too narrow."]}, "run_times": {"this_property": ["Our DFT code, r²SCAN single point with density of states (12 atoms, 4×4×4 k-mesh, 9×9×9 k-mesh for the density of states): 15 s on 16 vCPUs (AMD EPYC)."]}}